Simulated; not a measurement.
{"formula": "CaYAgS3", "space_group": "C2/m", "property": "orbital make-up of the electronic states", "method": {"name": "r²SCAN, with Löwdin's projections of the states", "program": "our DFT code", "known_error": "In our tests on 61 crystals, our DFT code and VASP agreed within 0.05 eV on a centre and 1 point on a share nine times in ten, but another choice of orbitals often changes a share by 10 to 60% of itself, and typically moves a centre by 0.1 eV, or by 0.3 for an early metal's d and 0.7 for a metal's p."}, "notes": ["Our DFT code projects the states on free atoms' orbitals, made orthogonal by Löwdin's method, and our own script averages over energy, so counts and shares are approximate.", "A shell's centre is the mean energy of the middle 80% of its filled states, over all its element's atoms, and its marks are the means around their 10% and 90% points. Its count includes its share of the bonds, so a formally empty shell has one too.", "Energies are from the valence-band top, and states are counted down to −12 eV, or −17 for Y 4d and S 3p. A shell may have gaps between its marks, so its centre is a mean and needn't be a level. Weight in a distant band can pull a mark far out, and the centre too.", "The shares of the highest filled and the lowest empty state are means over any states that are degenerate with them. Those within 0.3 eV can differ, since a flatter band nearby can outweigh that state.", "The rest of the states lies in shells that aren't named, such as most elements' outer s, or in no orbital, as between the atoms. Most metals' empty p shells aren't projected on, so their neighbours' counts and shares take in part of that weight.", "The empty d shell of Ca is projected on for the shares, and not for the counts.", "The d shells of Ca and Y are wide enough to take in part of the neighbours' states, so their weight in the filled states can be too high.", "The remaining notes are on the crystal's structure and ground state.", "r²SCAN puts Cu's and Ag's filled d levels too high, so such a compound's gap is typically 0.6 to 1.1 eV too narrow, and can close."], "structure": {"cell": {"a": 17.176, "b": 3.88, "c": 8.197, "beta": 103.94}, "sites": [["Ag", "4i", 0.0249, 0, 0.7146], ["Ca", "4i", 0.369, 0, 0.9288], ["Y", "4i", 0.3348, 0, 0.4094], ["S", "2a", 0, 0, 0], ["S", "2d", 0, 0.5, 0.5], ["S", "4i", 0.1711, 0, 0.3538], ["S", "4i", 0.1826, 0, 0.8327]], "relaxed_in": "r²SCAN", "starting_structure": "a calculated one from the Open Quantum Materials Database"}, "values": {"filled_shells": {"Ag 4d": {"electrons_per_atom": 9.8, "centre_eV": -3.76, "lower_mark_eV": -5.0, "upper_mark_eV": -1.7}, "Y 4d": {"electrons_per_atom": 1.8, "centre_eV": null, "lower_mark_eV": null, "upper_mark_eV": -1.9}, "S 3p": {"electrons_per_atom": 5.0, "centre_eV": -2.91, "lower_mark_eV": -4.8, "upper_mark_eV": -1.2}}, "shares_within_0.3_eV_of_the_valence_band_top_percent": {"S 3p": 62, "Ag 4d": 30, "Y 4d": 4, "Ca 3d": 2, "the rest": 3}, "shares_within_0.3_eV_of_the_conduction_band_bottom_percent": {"Y 4d": 58, "Ca 3d": 26, "S 3p": 6, "Ag 4d": 1, "the rest": 9}, "shares_of_the_highest_filled_state_percent": {"S 3p": 64, "Ag 4d": 30, "Y 4d": 3, "Ca 3d": 2, "the rest": 1}, "shares_of_the_lowest_empty_state_percent": {"Y 4d": 58, "Ca 3d": 29, "S 3p": 3, "Ag 4d": 1, "the rest": 10}}, "ground_state": {"method": "r²SCAN", "program": "our DFT code", "energy_above_hull_meV_per_atom": 45, "magnetic_order": "none"}, "notes_on_the_results": {"notes": ["Part of Y 4d lies far down, among the s bands, which pull its lower mark down to −12.5 eV, and can pull its centre too, which comes out at −4.28 eV, so neither is given as a value."]}, "run_times": {"this_property": ["Our DFT code, r²SCAN single point with density of states, 2 runs (12 atoms, 256 k-points, 1,575-point k-mesh for the density of states): 54 to 58 s each on 16 vCPUs (AMD EPYC).", "Of these, the runs added for the analysis of the shells (methods run: r²SCAN) used 15 vCPU-minutes.", "Of these, the runs added for the analysis of the band edges (methods run: r²SCAN) used 14 vCPU-minutes.", "A calculation may also rest on runs that weren't added for it."]}}